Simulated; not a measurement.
{"formula": "NiCmO3", "space_group": "Pnma", "property": "relaxed structure and formation energy", "method": {"name": "r²SCAN+U (U = 2.4 eV on Ni)", "program": "dft", "known_error": "On oxides and halides with a U in our tests, it missed measured formation enthalpies by 0.03 eV per atom and volumes by 1% on average."}, "notes": ["DFT took every step of the relaxation. No distortion of lower symmetry was looked for, except any that an order of spins or orbitals brings, so the crystal may be unstable against one.", "The values with spin–orbit coupling rest on a further run, with no atom moved and the spins started along c. All the others leave it out. With Pa to Cm we haven't tested the coupling's effect on the formation energy against measurement, and it can differ much between functionals and between programs.", "The hull is built from a list of measured and predicted phases of these elements, in the same method. Most of those were relaxed by a learned potential and then loosely by DFT, which in a few left the potential's cell as it was.", "The energies of the metals with a U, and of O₂, F₂ and Cl₂, each have a shift that is fitted to measured formation enthalpies.", "The density takes Cm's mass number as 247.", "A label such as O1 counts that element's sites, in the structure's order.", "Nearly all the compounds of Cm from which the hull is built are copies of like elements' compounds, so a missing competing phase is likelier than usual.", "Curium has no stable isotope, so this crystal is radioactive.", "r²SCAN+U can choose the wrong magnetic order, or give one to a crystal that really has none."], "caution": "Some of these results are doubtful; see the notes after them.", "structure": {"cell": {"a": 5.507, "b": 7.599, "c": 5.343}, "sites": [["Ni", "4a", 0, 0, 0], ["Cm", "4c", 0.0574, 0.25, 0.4863], ["O", "4c", 0.4803, 0.25, 0.588], ["O", "8d", 0.2056, 0.5463, 0.7053]], "relaxed_in": "r²SCAN+U (U = 2.4 eV on Ni)", "before_relaxation": {"source": "a guess, made by putting other elements into another crystal's structure, with its cell estimated from like compounds, by learned potentials and a fit to DFT's volumes", "space_group": "Pnma", "cell": {"a": 5.315, "b": 7.496, "c": 5.305}, "sites": [["Ni", "4a", 0, 0, 0], ["Cm", "4c", 0.0403, 0.25, 0.4918], ["O", "4c", 0.4916, 0.25, 0.5719], ["O", "8d", 0.2155, 0.5388, 0.7166]]}}, "values": {"formation_energy_eV_per_atom": -2.353, "energy_above_hull_meV_per_atom": 15, "band_gap_eV": 0.0, "states_at_fermi_level_per_eV_per_atom": 0.25, "unenhanced_sommerfeld_coefficient_mJ_per_K2_per_mol_of_atoms": 0.58, "density_g_per_cm3": 10.51, "volume_Å3_per_atom": 11.18, "magnetic_order": "ferromagnetic", "kind_of_order_is_decided_in_this_method": true, "net_moment_μB_per_formula_unit": 8.0, "formation_energy_with_spin_orbit_eV_per_atom": -2.349, "band_gap_with_spin_orbit_eV": 0.0, "states_at_fermi_level_with_spin_orbit_per_eV_per_atom": 0.43, "dimensions_of_bonding": 3, "is_polar": false, "nearest_neighbours_Å": {"Ni–O": 1.96, "Cm–O": 2.31}, "neighbours": {"Ni": "6 O (2 at 1.96, 2 at 1.97 and 2 at 1.99 Å) [NiO₆ octahedron]", "Cm": "8 O at 2.31 to 2.67 Å [1 more O at 3.10 Å]", "O1": "2 Ni at 1.96 Å (151° apart) and 2 Cm at 2.31 and 2.39 Å", "O2": "2 Ni at 1.97 and 1.99 Å (151° apart) and 3 Cm (1 at 2.35, 1 at 2.52 and 1 at 2.67 Å)"}, "shortest_distances_of_other_pairs_Å": {"Ni–Cm": 3.09, "Cm–Cm": 3.74, "Ni–Ni": 3.8}, "lowest_mixture_of_other_formulas": [{"formula": "CmO2", "space_group": "Fm-3m", "share_of_atoms": 0.6, "formation_energy_eV_per_atom": -3.125}, {"formula": "NiO", "space_group": "Fm-3m", "share_of_atoms": 0.4, "formation_energy_eV_per_atom": -1.234, "structure_is_from": "the Materials Project"}], "energy_above_that_mixture_meV_per_atom": 15}, "notes_on_the_results": {"notes": ["The states at the Fermi level are averaged over about 0.1 eV. Its bands overlap so little that this average may be what gives it most of them, so they and the Sommerfeld coefficient are only rough.", "Through its 6 O, Ni shares faces with 2 Cm, edges with 4 Cm, and corners with 6 Ni (Ni–O–Ni 151°) and 2 Cm. Through its 8 O, Cm shares faces with 2 Ni, edges with 4 Ni and 4 Cm, and corners with 2 Ni and 6 Cm.", "The formation energy is relative to Ni's fitted energy, antiferromagnetic distorted double hcp Cm and O₂'s fitted energy.", "Another structure of this formula, one built by analogy with a form of PrNiO₃, in space group R-3c, lies 14 meV per atom above the crystal.", "The relaxed crystal is itself among the listed phases, one built by analogy with a form of NdNiO₃.", "Occupations of the d shells' natural orbitals, out of 1 for each spin, with U = 2.4 eV on Ni: Ni, majority 1.00 × 3, 0.88, 0.86 and minority 1.00, 0.99 × 2, 0.24, 0.22.", "The electrons with a U may settle in several states, and this is the lowest that a search found in this cell.", "It has no gap, as the valence and conduction bands overlap, by at least 0.18 eV.", "With spin–orbit coupling it has no gap, as the valence and conduction bands, of both spins together, overlap by at least 0.11 eV. Without it there is none, as they overlap by at least 0.18 eV. The two overlaps come from different k-points, so a change in them needn't all be the coupling's.", "The crystal comes out as a metal with its U, which suits insulators: a U favours moments, and an order of charges or orbitals that would open a gap can be missed."]}, "run_times": {"relaxation_and_ground_state": ["r²SCAN+U single point, 12 runs (20 atoms, spin-polarised): from 38 s (24 k-points, light settings) to 98 s (54 k-points) on 4 vCPUs (Intel Xeon), summing to 13 min.", "r²SCAN+U single point, 19 runs (spin-polarised): from 38 s (20 atoms, 144 k-points, light settings) to 4.6 min (40 atoms, 196 k-points) on 16 vCPUs, summing to 26 min.", "r²SCAN+U search for the lowest filling of the orbitals, 2 runs (20 atoms, 18 k-points, spin-polarised, light settings): 39 to 90 s each on 4 vCPUs (Intel Xeon).", "r²SCAN+U relaxation, 4 runs (spin-polarised): from 4.4 min (20 atoms, 200 k-points, 8 steps) to 21 min (20 atoms, 200 k-points, 9 steps) on 16 vCPUs (Intel Xeon), summing to 57 min.", "r²SCAN+U single point with band energies, 4 runs (20 atoms, 392 k-points, spin-polarised): from 51 s (bands at 62 k-points) to 2.7 min (bands at 172 k-points) on 16 vCPUs, summing to 6.4 min.", "r²SCAN+U single point with density of states (20 atoms, 96 k-points, 768-point k-mesh for the density of states, spin-polarised): 53 s on 16 vCPUs (Intel Xeon).", "r²SCAN+U+SOC single point with density of states (20 atoms, 96 k-points, 768-point k-mesh for the density of states): 15 min on 16 vCPUs (Intel Xeon).", "r²SCAN+U+SOC single point with band energies (20 atoms, 96 k-points, bands at 21 k-points): 7.8 min on 16 vCPUs (Intel Xeon).", "Together these used 31 vCPU-hours."]}}